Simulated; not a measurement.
{"formula": "Sr2MnNbO6", "space_group": "C2/m", "property": "refractive index and optical absorption", "method": {"name": "r²SCAN+U by independent particles, moved to HSE06's gap, without excitons, local fields, phonons or spin–orbit coupling", "program": "dft", "known_error": "We have no test on magnets, and in our tests on 54 other crystals with direct gaps over 1.2 eV, it missed the refractive index measured below the gap by 3% on average."}, "notes": ["The onsets share the error of HSE06's gap. In our tests on 44 magnetic insulators of 3d metals, HSE06 missed the measured gap, mostly an edge of absorption, by 0.7 eV on average, and was usually too wide.", "The remaining notes are on the crystal's structure and ground state.", "In our tests on oxides, the gap in r²SCAN with a U missed measured ones by 0.5 eV on average, and was about as often too wide as too narrow.", "r²SCAN+U can choose the wrong magnetic order, or give one to a crystal that really has none."], "caution": "Some of these results are doubtful; see the notes after them.", "structure": {"cell": {"a": 7.74, "b": 7.836, "c": 5.644, "beta": 132.85}, "sites": [["Sr", "4g", 0, 0.2473, 0], ["Mn", "2c", 0, 0, 0.5], ["Nb", "2d", 0, 0.5, 0.5], ["O", "4h", 0, 0.2463, 0.5], ["O", "4i", 0.2093, 0, 0.4276], ["O", "4i", 0.3013, 0, 0.0305]], "relaxed_in": "r²SCAN+U (U = 1.7 eV on Mn)", "starting_structure": "a calculated one from the Materials Project"}, "values": {"refractive_index_at_long_wavelengths": 2.13, "electronic_permittivity": 4.53, "refractive_index_at_589_nm": 2.2, "refractive_index_at_589_nm_by_polarisation": {"nearly perpendicular to the ab plane": 2.11, "at 9° from a": 2.24, "along b": 2.26}, "birefringence_at_long_wavelengths": 0.116, "birefringence_at_589_nm": 0.154, "abbe_number": null, "onset_of_direct_absorption_at_1_per_μm_eV": 2.81, "onset_above_band_gap_eV": 0.46, "onset_of_direct_absorption_at_10_per_μm_eV": 4.48, "direct_absorption_at_589_nm_per_μm": 0, "efficiency_of_an_ideal_solar_cell_0.5_μm_thick_by_direct_absorption_percent": 5.8}, "ground_state": {"method": "r²SCAN+U", "program": "dft", "energy_above_hull_meV_per_atom": 0, "magnetic_order": "antiferromagnetic"}, "notes_on_the_results": {"notes": ["Every transition is moved up by 1.54 eV, which makes the least direct gap 2.72 eV, as in HSE06. The band gap in HSE06 is 2.34 eV, and without phonons nothing is absorbed between the two.", "The transition across r²SCAN+U's least direct gap is weak: its Kane energy 2|p|²/m is 0.01 eV, as a mean over polarisations. The first transition at that point whose mean Kane energy is 1 eV or more lies 1.83 eV higher.", "Some polarisation reaches 1 per μm at 2.77 eV, and at 3.16 eV all of them do, a spread of 0.39 eV. The first polarisation lies along b and the last perpendicular to the ab plane, 90° apart.", "Up to 10 eV, the mean ε₂, smoothed, has peaks of 0.74 at 3.3 eV and 7.6 at 7.0 eV.", "The mean index rises by 0.0742 from 656 to 486 nm, for an Abbe number of 16.2, which doesn't count, since the crystal absorbs at or near those wavelengths.", "Sunlight (AM1.5G) offers 8.3 mA/cm² above the band gap of 2.34 eV, of which a film 500 nm thick on a mirror, with no reflection at its front, absorbs 3.1 by direct transitions. With only the radiative loss of a perfect absorber with that gap, a film's efficiency would be 5.8%. With so indirect a gap a real film also absorbs with a phonon's help, as silicon does, and could be far more efficient. That is as uncertain as the absorption near the edge.", "The shift exceeds the gap that it corrects, so the strength of the absorption near the edge is uncertain. Where that absorption is strong, the index is uncertain too, even at long wavelengths. In a magnet one shift for all transitions is crude, and those within an ion's own shell, which colour many such crystals, are missing."]}, "run_times": {"this_property": ["HSE06 single point (20 atoms, 32 k-points, spin-polarised): 27 s on 16 vCPUs (AMD EPYC).", "r²SCAN+U single point with independent-particle optics, 2 runs (20 atoms, 150 k-points, spin-polarised): 51 s (1 k-point for the optics, 66 empty bands) and 18 min (97 empty bands) on 16 vCPUs (AMD EPYC).", "Together these used 5.3 vCPU-hours."]}}